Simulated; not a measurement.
{"step": "SiH3CH3* → SiH2CH3* + H*", "covered_by": "(EtCp)*, 3 in the cell, or 1.9 a nm²", "abbreviations": {"EtCp": "ethylcyclopentadienyl, C7H9"}, "face": "CoSi(100)", "about": "Part of a network of reactions for the thermal atomic layer deposition of CoSi on itself. The slab was cut from the crystal at rev-vdW-DF2's lattice (a = 4.419 Å), and is 7.5 Å thick, with its lowest 50% of atoms held and Co and Si outermost. In rev-vdW-DF2 it had the lowest surface energy, by only 1 to 3%, of 29 endings of 6 low-index faces that aren't polar, each in its smallest cell, at chemical potentials midway between those of the film's equilibria with its two neighbouring solids. In rev-vdW-DF2's tests of this slab with Cl, CO and an adatom, a finer k-mesh than the energies' moved an energy of adsorption by up to 0.008 eV (0.5%), a wider cell (where the site was the same) by 0.005 eV (0.3%), and more held layers by 0.01 eV (0.7%), where the percentages are of those energies' mean size. The clean slab has no moment in rev-vdW-DF2, but r²SCAN+rVV10 has a magnetic state that is 20 meV an atom lower, which isn't used.", "method": "Plane-wave PAW DFT in our DFT code. rev-vdW-DF2 made the structures and vibrations, from starts that learned potentials proposed, and r²SCAN+rVV10, optB88-vdW and RPBE are single points on those structures. optB88-vdW is close kin to rev-vdW-DF2, so their agreement shows little. RPBE has no dispersion, so it binds large fragments too weakly, to the slab and to each other. A star marks what is adsorbed. Energies are electronic, with no zero-point energy unless they say so. PET-MAD ran with D3 dispersion. The slab is Co64Si64, with its lowest 64 atoms held, in a cell of 1.56 nm² by 25 Å, with a dipole correction. Its k-mesh is 2×2 shifted for structures and 2×2 shifted for energies, which are extrapolated from a Gaussian smearing of 0.2 eV. Each energy had a search for lower electronic states. rev-vdW-DF2's also tested for a magnet, and the other methods have spin only where it found one. In a bond or a structure the slab's atoms are marked (s) and the layer's (l), and z is from the slab's highest atom under the layer alone. Atoms count as bonded within 1.22 times the sum of their covalent radii plus 0.1 Å, and hollows of different stacking aren't told apart. Wavenumbers are with the slab held still, so by the reduced mass the stretch of a bond to one of its atoms is too low, by up to about half where that atom is much the lighter. The layer is held still too, so the stretch of a heavy atom's bond to one of its light atoms can be several times too low. The layer's copies are spectators, and whatever the equation names is added to them. Every structure has that same count, which stay whole on the slab but are arranged anew, and its energy is taken against the layer alone, as its own search arranged it, which needn't be the lowest way. What is added can squeeze the spectators into the rest of a small cell, which can cost more than on a wide face at this coverage. Only a metal atom that is added, bare or in a complex, may bond to spectators, and not if one of its ligands is their like. Any other bond to one counts as another species, and so as another step. Whether such a layer would form, or last at a process's temperature, isn't tested here. Each reactant and product is at its lowest found, in a cell of its own with the whole layer. But SiH3CH3* was sought by landing the free molecule, so a lower form may lie behind a barrier. A path may pass through such a form, and the values still count from the given one.", "the_layer_alone_in_rev-vdW-DF2": {"copies_by_their_bonds": {"C to 1 Co (×2); C to 1 Si": 3}}, "search": "The learned potential PET-MAD began 18 scans and 40 guesses with the bonds half made, tried tops in 64 further arrangements of the spectators, and refined the lowest. DFT tried 3 of its lowest paths, and a lower one may exist. Moves between sites, of the spectators too, are taken to be faster than the step.", "known_errors": ["Against 15 barriers of small molecules on Ru, Rh, Ir and NiAl, derived from measurements (three are those of functionals that match molecular beams, one of them RPBE), the mean absolute error was 0.41 eV (46% of the mean size) in rev-vdW-DF2, 0.50 (55%) in r²SCAN+rVV10, 0.35 (39%) in optB88-vdW and 0.16 (18%) in RPBE. On average rev-vdW-DF2 put the 7 from the gas 0.56 eV (77%) too low, the 5 splittings on the surface 0.29 eV (31%) too low and the 3 recombinations 0.28 eV (22%) too high. In rev-vdW-DF2, 29 differences between them of over 0.2 eV (0.87 on average) were 58% off, and 86% had the right sign. So rev-vdW-DF2 missed our pass mark (0.2 eV and 25%, with differences under 50% off and 85% right in sign). RPBE met it. Trends between faces are barely tested. No measured case had a halogen, a precursor or a large ligand, or was on Mo or a silicide.", "That check is of clean faces. Among spectators only two values were checked, water's binding among O on Ru and CO's barrier to burning among O on Rh (with 0.44 of a layer, against the measured 0.5), and the mean absolute error was 0.18 eV (20% of the mean size) in rev-vdW-DF2, 0.33 (37%) in r²SCAN+rVV10, 0.18 (21%) in optB88-vdW and 0.27 (30%) in RPBE. These are too few for a pass.", "A lower arrangement may exist. A fragment that is no step's reactant has seldom had such a start.", "Of 161 random states and tops on covered faces, a search twice as long from another seed found one lower by over 0.1 eV for 29 (18%), by 1.12 eV at most, and only a higher one for 25. It found one for 1 of the 2 that had none.", "In 14 random cases with no spin in the narrower cells, VASP's r²SCAN+rVV10 gave the saddles' heights over their two ends within 0.008 eV of this program's on average (1.0% of their mean size), and 0.04 eV at worst."], "outcome": "The top is a saddle that was converged on DFT's forces, with a negative curvature along its mode. DFT relaxations from its two sides gave the structures before and after it. Those could stop at 0.05 eV/Å, so either may be a shelf and no true minimum.", "top_above_the_reactants_eV": {"covered": {"rev-vdW-DF2": 0.15, "r²SCAN+rVV10": 0.15, "optB88-vdW": 0.2, "RPBE": 0.18, "range": "0.05 eV, 29% of their mean size (0.05 eV without RPBE)"}, "clean": {"rev-vdW-DF2": 0.2, "r²SCAN+rVV10": 0.23, "optB88-vdW": 0.23, "RPBE": 0.22}}, "top_above_the_free_molecule_eV": {"covered": {"rev-vdW-DF2": -1.01, "r²SCAN+rVV10": -1.2, "optB88-vdW": -0.95, "RPBE": -0.07, "range": "1.13 eV, 140% of their mean size (0.25 eV without RPBE)", "signs": "agree"}, "clean": {"rev-vdW-DF2": -1.01, "r²SCAN+rVV10": -1.25, "optB88-vdW": -0.88, "RPBE": -0.3}}, "top_above_the_products_eV": {"covered": {"rev-vdW-DF2": 0.49, "r²SCAN+rVV10": 0.52, "optB88-vdW": 0.45, "RPBE": 0.61, "range": "0.16 eV, 31% of their mean size (0.07 eV without RPBE)"}, "clean": {"rev-vdW-DF2": 0.48, "r²SCAN+rVV10": 0.54, "optB88-vdW": 0.41, "RPBE": 0.39}}, "reaction_energy_eV": {"covered": {"rev-vdW-DF2": -0.34, "r²SCAN+rVV10": -0.38, "optB88-vdW": -0.25, "RPBE": -0.43, "range": "0.18 eV, 51% of their mean size (0.13 eV without RPBE)", "signs": "agree"}, "clean": {"rev-vdW-DF2": -0.27, "r²SCAN+rVV10": -0.32, "optB88-vdW": -0.18, "RPBE": -0.16}}, "rise_of_the_top_from_the_clean_face_eV": {"rev-vdW-DF2": 0.0, "r²SCAN+rVV10": 0.05, "optB88-vdW": -0.07, "RPBE": 0.22, "range": "0.29 eV, of values near zero (0.12 eV without RPBE)", "signs": "differ"}, "entrance": "PET-MAD pressed the molecule through the layer onto the slab and lifted it off in several ways, and DFT relaxed only the highest point of the lowest one or two, with the height of its centre held and springs that keep its bonds from stretching far, which can raise it. A point whose layer then moved by over 0.8 Å is passed over, so the easiest way in may be lower. It lay 6.1 Å from the slab, and at -0.12 eV against the free molecule in rev-vdW-DF2. So no clear barrier over the gas was seen, but the potential may hide one further in. The layer moved by up to 0.3 Å in that relaxation, so a point further in may lie higher.", "rates": {"about": "By transition-state theory, at kT/h over the highest in free energy of the top and the two sides, with no tunnelling, diffusion or count of equivalent paths. Where two fragments meet, a constant is per site, and is to be multiplied by both coverages. The adsorbate's atoms vibrate harmonically on a rigid slab, with imaginary modes and those under 50 cm⁻¹ raised to that, which understates the entropy of what is loosely bound. They leave out the layer's own vibrations and the entropy of its arrangements.", "°C": [200, 300, 400], "forward": {"rev-vdW-DF2_zero_point_change_to_the_top_eV": -0.08, "rev-vdW-DF2_prefactor_over_the_top_at_300_°C_per_s": "4.0e+12", "log10_rate_constant_per_s": {"rev-vdW-DF2": [11.8, 12.0, 12.1], "r²SCAN+rVV10": [11.8, 12.0, 12.1], "optB88-vdW": [11.3, 11.6, 11.8], "RPBE": [11.5, 11.7, 11.9], "range": [0.5, 0.4, 0.3], "range_without_RPBE": [0.5, 0.4, 0.3]}}, "backward": {"rev-vdW-DF2_zero_point_change_to_the_top_eV": -0.04, "rev-vdW-DF2_prefactor_over_the_top_at_300_°C_per_s": "7.4e+12", "log10_rate_constant_per_s": {"rev-vdW-DF2": [8.0, 8.9, 9.5], "r²SCAN+rVV10": [7.6, 8.6, 9.3], "optB88-vdW": [8.5, 9.3, 9.8], "RPBE": [6.7, 7.8, 8.6], "range": [1.8, 1.5, 1.2], "range_without_RPBE": [0.9, 0.7, 0.5]}}, "from_the_gas": {"about": "Of an ideal gas that is trapped at every collision, and then either leaves or takes this step, on 15 sites a nm². It assumes a free way to where the path begins, which may be a ready hole in the layer, so the real chance may be orders of magnitude lower.", "collisions_per_site_and_s_at_10_Pa": [12000.0, 11000.0, 10000.0], "log10_chance_per_collision_if_the_way_in_is_free": {"rev-vdW-DF2": [0.0, 0.0, 0.0], "r²SCAN+rVV10": [0.0, 0.0, 0.0], "optB88-vdW": [0.0, 0.0, 0.0], "RPBE": [-2.5, -2.6, -2.7], "range": [2.5, 2.6, 2.7], "range_without_RPBE": [0.0, 0.0, 0.0]}}}, "in_rev-vdW-DF2": {"apart": {"SiH3CH3*": "Si to 1 Co and 1 Si; H to 1 Co", "SiH2CH3*": "Si to 2 Co and 2 Si; H to 1 Co", "H*": "H to 1 Co"}, "along_the_path": {"before": {"eV_against_the_top_on_the_structures_mesh": -0.15, "parting_Si5–H7_Å": 1.84, "bonded": "Si to 1 Co and 1 Si; H to 1 Co; H to 1 Si"}, "top": {"eV_against_the_top_on_the_structures_mesh": 0.0, "parting_Si5–H7_Å": 2.57, "bonded": "Si to 1 Co and 1 Si; H to 1 Co; H to 1 Si"}, "after": {"eV_against_the_top_on_the_structures_mesh": -0.02, "parting_Si5–H7_Å": 2.83, "bonded": "Si to 1 Co and 1 Si; H to 2 Co; H to 1 Si"}}, "at_the_top": {"bonds_to_the_slab_Å": {"Si5–Co(s)": [2.21], "Si5–Si(s)": [2.62], "H7–Co(s)": [1.54], "H8–Si(s)": [1.82]}, "own_bonds_Å": {"C1–H2": 1.1, "C1–H3": 1.1, "C1–H4": 1.1, "C1–Si5": 1.89, "Si5–H6": 1.5, "Si5–H8": 1.64}, "bader_charge_e": -0.26, "bader_charges_e": {"C1": -0.7, "H2": 0.01, "H3": 0.01, "H4": 0.01, "Si5": 1.92, "H6": -0.64, "H7": -0.19, "H8": -0.67}, "work_function_eV": {"the_layer_alone": 4.06, "with_it": 4.05}, "wavenumbers_cm-1": "415i 83 108 155 182 212 280 340 482 636 668 693 801 860 1039 1211 1384 1389 1483 1720 2088 2894 2975 3008", "to_the_nearest_spectators_Å": ["H6–H(l) 2.44", "H2–H(l) 2.66", "Si5–H(l) 3.05"], "structure_Å": "C1 0.00 0.00 2.79; H2 0.83 -0.69 3.03; H3 -0.70 -0.54 2.13; H4 -0.52 0.27 3.72; Si5 0.68 1.54 1.92; H6 1.24 2.43 2.99; H7 2.92 1.71 0.68; H8 -0.74 2.32 1.71; Si(s) -0.62 2.63 -0.07; Co(s) 1.60 1.56 -0.10; H(l) 3.40 3.57 2.94; H(l) 3.34 -1.13 3.77; H(l) 0.78 4.57 2.24"}}, "notes": ["Some of the clean face's values are from a cell of another width."], "doubts": ["Some of these results are doubtful; see the notes after them."], "notes_on_the_results": {"doubts": ["On PET-MAD 10 of 56 starts of SiH3CH3* broke up, so it may split where it reaches the slab, as most of those starts put it in a ready hole in the layer. Its state is only the lowest that stayed whole.", "On PET-MAD 10 of 40 starts of SiH3CH3* on the clean face broke up, so it may split as it lands. Its state is only the lowest that stayed whole."]}, "run_times": ["a search for a fragment's layers with the learned potential PET-MAD (288 atoms): 15,707 s on 16 vCPUs (AMD EPYC).", "anneals by molecular dynamics, and relaxations with a learned potential, and not DFT (176 atoms): 137 s on one shared H100.", "relaxations with a learned potential, and not DFT (176 atoms): 2 s on one shared H100.", "rev-vdW-DF2 relaxation of a slab in our DFT code, 4 runs (176 atoms): 297 to 622 s each on 16 vCPUs (AMD EPYC).", "rev-vdW-DF2 single point on a slab in our DFT code, with a search for lower electronic states, 4 runs (176 to 184 atoms): 99 to 3,667 s each on 16 vCPUs (AMD EPYC, Intel Xeon).", "a search for a fragment's poses with the learned potential PET-MAD (136 atoms): 539 s on 16 vCPUs (Intel Xeon).", "a search for a step's saddles with the learned potential PET-MAD, 2 runs (136 to 184 atoms): 1,588 to 2,575 s each on 16 vCPUs (AMD EPYC, Intel Xeon).", "a search for a fragment's poses among spectators with the learned potential PET-MAD (184 atoms): 1,992 s on 16 vCPUs (Intel Xeon).", "rev-vdW-DF2 search for a saddle and its ends in our DFT code, with the learned potential PET-MAD choosing the steps (184 atoms): 1,750 s on 16 vCPUs (Intel Xeon).", "r²SCAN+rVV10 single point on a slab in our DFT code, with a search for lower electronic states, 2 runs (176 to 184 atoms): 273 to 371 s each on 16 vCPUs (AMD EPYC, Intel Xeon).", "optB88-vdW single point on a slab in our DFT code, with a search for lower electronic states, 2 runs (176 to 184 atoms): 111 to 120 s each on 16 vCPUs (Intel Xeon).", "RPBE single point on a slab in our DFT code, with a search for lower electronic states, 2 runs (176 to 184 atoms): 51 to 52 s each on 16 vCPUs (AMD EPYC).", "rev-vdW-DF2 force constants of an adsorbate by finite differences in our DFT code, 2 runs (184 atoms): 654 to 1,128 s each on 16 vCPUs (AMD EPYC, Intel Xeon)."]}